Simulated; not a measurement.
{"formula": "Ta2WFe", "space_group": "Fm-3m", "property": "altermagnetism and spin splitting", "method": {"name": "r²SCAN", "program": "dft", "known_error": "Its classing of a given order agreed with a second analysis for all 137 antiferromagnets in our tests, so it is as sure as the calculated order and structure."}, "notes": ["The values leave out spin–orbit coupling.", "The remaining notes are on the crystal's structure and ground state.", "r²SCAN puts the magnetic metals Cr, Fe and Co too low in energy beside many of their compounds, so one that has been made can seem unstable, most of all where that element is among its competing phases.", "r²SCAN can give a metal moments that are too large, or that the real one lacks, and can choose the wrong order."], "caution": "The crystal's structure or ground state is in some doubt; see the notes after the results.", "structure": {"cell": {"a": 6.302}, "sites": [["Ta", "8c", 0.25, 0.25, 0.25], ["W", "4a", 0, 0, 0], ["Fe", "4b", 0.5, 0.5, 0.5]], "relaxed_in": "r²SCAN", "starting_structure": "a calculated one from the Alexandria database"}, "values": {"is_altermagnet": false, "largest_spin_moment_within_a_sphere_μB": 1.66}, "ground_state": {"method": "r²SCAN", "program": "dft", "energy_above_hull_meV_per_atom": 87, "magnetic_order": "antiferromagnetic", "kind_of_order_is_decided_in_this_method": false}, "notes_on_the_results": {"notes": ["In the calculated order, spins are opposed in 2/3 of the Fe–Fe pairs at 4.46 Å and in none at 6.30 Å. The real crystal's pattern can be another.", "It isn't an altermagnet, since a translation takes one spin's atoms to the other's, which makes the two spins' bands the same at every k-point. None of the orders that were searched is one.", "The remaining notes are on the crystal's structure and ground state.", "The magnetic order is undecided, since the lowest states are too close to rank with confidence."]}}